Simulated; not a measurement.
{"formula": "AlAsS4", "space_group": "I-4", "property": "band gap", "method": {"name": "HSE06, without phonons or spin–orbit coupling, but for the values that name the coupling", "program": "dft", "known_error": "In our tests on 150 semiconductors to which it gave 1 to 4 eV, HSE06 missed the measured gap by 0.3 eV on average, and was up to about 1 eV too narrow in ionic ones."}, "notes": ["HSE06's band edges were sought on its k-mesh, at points where the ground state's bands lie at or near their edges, and where its own levels pointed to a narrower gap. So a place that symmetry doesn't fix is usually taken from those bands, and is only rough.", "Coordinates of k are in the reciprocal axes of the conventional cell."], "structure": {"cell": {"a": 5.581, "c": 8.996}, "sites": [["Al", "2a", 0, 0, 0], ["As", "2c", 0, 0.5, 0.25], ["S", "8g", 0.235, 0.2663, 0.1214]], "relaxed_in": "r²SCAN+rVV10", "starting_structure": "a calculated one from the Alexandria database"}, "values": {"band_gap_eV": 2.67, "gap_type": "indirect", "valence_top_at": "near k = (0.62, 0.02, 0)", "conduction_bottom_at": "zone-boundary point k = (0, 0, 1)", "least_direct_gap_eV": 3.01, "least_direct_gap_at": "zone-boundary point k = (0, 0, 1)", "band_gap_with_spin_orbit_eV": 2.67}, "ground_state": {"method": "r²SCAN+rVV10", "program": "dft", "energy_above_hull_meV_per_atom": 80, "band_gap_eV": 1.87, "magnetic_order": "none"}, "notes_on_the_results": {"notes": ["Spin–orbit coupling doesn't change the gap in r²SCAN on this structure, and so is taken not to change HSE06's."]}, "run_times": {"this_property": ["HSE06 single point with band energies (6 atoms, 4×4×4 k-mesh, bands at 1 k-point): 10 s on 16 vCPUs (Intel Xeon).", "r²SCAN single point, 2 runs (6 atoms): 5 s (4×4×4 k-mesh) and 9 s (300 k-points) on 4 vCPUs (Intel Xeon).", "r²SCAN single point with band energies, 2 runs (6 atoms, 4×4×4 k-mesh): 8 s (bands at 30 k-points) and 9 s (bands at 81 k-points) on 4 vCPUs (Intel Xeon).", "r²SCAN+SOC single point with band energies (6 atoms, 4×4×4 k-mesh, with a search for the band edges over many further k-points): 8 s on 16 vCPUs (Intel Xeon).", "Together these used 6.9 vCPU-minutes.", "Of these, the runs added for a study of the band edges with spin–orbit coupling (methods run: r²SCAN, r²SCAN+SOC) used 4.2 vCPU-minutes.", "A calculation may also rest on runs that weren't added for it."]}}